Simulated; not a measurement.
{"formula": "Ag3Ga2Sn", "space_group": "Cmcm", "property": "relaxed structure and formation energy", "method": {"name": "r²SCAN", "program": "dft", "known_error": "On alloys and other crystals with few anions or none in our tests, it missed measured formation enthalpies by 0.05 eV per atom and volumes by 1.5% on average. Its competing phases and elements may have used any of our builds. Put on one zero, their energies agreed within 0.13 meV per atom in nine of ten, but about one magnetic run in fifty ended in another state."}, "notes": ["A learned potential took the relaxation's first steps, and DFT finished it. No distortion of lower symmetry was looked for, except any that an order of spins or orbitals brings, so the crystal may be unstable against one.", "The values with spin–orbit coupling rest on a further run, with no atom moved. All the others leave it out.", "The hull is built from a list of measured and predicted phases of these elements, in the same method. Most of those were relaxed by a learned potential and then loosely by DFT, which in a few left the potential's cell as it was.", "In our tests the cohesive energies of 22 transition metals missed by 0.4 eV per atom on average, and a compound carries its elements' errors in proportion.", "The states at the Fermi level are averaged over about 0.1 eV.", "A label such as Ag1 counts that element's sites, in the structure's order.", "The formation energy is relative to fcc Ag, α-Ga and grey Sn.", "Our list of phases has no other structure of this formula, so none was compared.", "r²SCAN puts grey tin, the reference for Sn, about 0.1 eV per atom too far below white tin, the metal (against the real difference in Mehl et al., arXiv:2010.07168). So a metal's formation energy can be about 0.1 eV too high for each Sn atom, as our fit to measured intermetallics also finds, with a wide scatter. That changes its energy above the hull only where elemental Sn is a competing phase."], "structure": {"cell": {"a": 9.991, "b": 8.382, "c": 5.565}, "sites": [["Ag", "4a", 0, 0, 0], ["Ag", "8e", 0.3041, 0, 0], ["Ga", "8g", 0.1568, 0.2253, 0.25], ["Sn", "4c", 0, 0.7, 0.25]], "relaxed_in": "r²SCAN", "before_relaxation": {"source": "a calculated one from the Alexandria database", "space_group": "Cmcm", "cell": {"a": 9.399, "b": 8.715, "c": 5.846}, "sites": [["Ag", "4a", 0, 0, 0], ["Ag", "8e", 0.3143, 0, 0], ["Ga", "8g", 0.1572, 0.2318, 0.25], ["Sn", "4c", 0, 0.7164, 0.25]]}}, "values": {"formation_energy_eV_per_atom": 0.089, "energy_above_hull_meV_per_atom": 99, "cohesive_energy_eV_per_atom": 2.84, "band_gap_eV": 0.0, "states_at_fermi_level_per_eV_per_atom": 0.34, "unenhanced_sommerfeld_coefficient_mJ_per_K2_per_mol_of_atoms": 0.79, "density_g_per_cm3": 8.29, "volume_Å3_per_atom": 19.42, "magnetic_order": "none", "formation_energy_with_spin_orbit_eV_per_atom": 0.09, "band_gap_with_spin_orbit_eV": 0.0, "states_at_fermi_level_with_spin_orbit_per_eV_per_atom": 0.34, "dimensions_of_bonding": 3, "is_polar": false, "nearest_neighbours_Å": {"Ag–Ga": 2.72, "Ag–Ag": 2.78, "Ag–Sn": 2.87}, "neighbours": {"Ag1": "4 Ag (2 at 2.78 and 2 at 3.04 Å), 4 Ga at 2.82 Å and 2 Sn at 2.87 Å", "Ag2": "4 Ga (2 at 2.72 and 2 at 2.77 Å), 3 Ag (2 at 2.78 and 1 at 3.04 Å) and 2 Sn at 2.93 Å", "Ga": "6 Ag (2 at 2.72, 2 at 2.77 and 2 at 2.82 Å), 3 Ga (1 at 3.13 and 2 at 3.37 Å) and 3 Sn (2 at 3.25 and 1 at 3.43 Å)", "Sn": "6 Ag (2 at 2.87 and 4 at 2.93 Å) and 6 Ga (4 at 3.25 and 2 at 3.43 Å)"}, "lowest_mixture_of_other_formulas": [{"formula": "Ag3Ga", "space_group": "R3", "share_of_atoms": 0.667, "formation_energy_eV_per_atom": -0.014, "structure_is_by_analogy": true}, {"formula": "Ga", "share_of_atoms": 0.167}, {"formula": "Sn", "share_of_atoms": 0.167}], "energy_above_that_mixture_meV_per_atom": 99}, "notes_on_the_results": {"notes": ["No lower state came from starting with parallel spins."]}, "run_times": {"relaxation_and_ground_state": ["The learned potential PET-MAD, first guess at the structure, which DFT may not use (12 atoms): 12 s on 4 vCPUs (AMD EPYC).", "r²SCAN single point, 5 runs (12 atoms): from 15 s (36 k-points, spin-polarised) to 39 s (360 k-points) on 4 vCPUs (Intel Xeon), summing to 2.2 min.", "r²SCAN relaxation, 2 runs (12 atoms): 19 s (180 k-points, 7 steps) and 35 s (360 k-points, 4 steps) on 16 vCPUs (Intel Xeon).", "r²SCAN single point with band energies (12 atoms, 192 k-points, bands at 171 k-points): 8 s on 16 vCPUs (AMD EPYC).", "r²SCAN single point with density of states (12 atoms, 90 k-points, 720-point k-mesh for the density of states): 20 s on 16 vCPUs (Intel Xeon).", "r²SCAN+SOC single point with density of states (12 atoms, 90 k-points, 720-point k-mesh for the density of states): 63 s on 16 vCPUs (Intel Xeon).", "Together these used 48 vCPU-minutes."]}}